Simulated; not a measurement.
{"series": "Trapped holes in amorphous In–Ga–Zn oxides in which Zn is 1/3 of the cations", "what_changes": "how much of the rest is Ga, in place of In, and the rate of cooling where the members' names differ in it", "about": "These values are gathered from the members' own records, and the series may have further members that aren't given here. A pair of members is compared in the methods that have both. The methods disagree on it if two put it in opposite orders, each by more than any stated margin, and it's otherwise too close to tell if one is within that margin. Signs are counted likewise. A percentage is null where the mean size is within the margin. Agreement between methods doesn't show that they're right.", "quantities": [{"quantity": "the mean over sites of the level (+2/0) from the conduction edge, in eV", "methods_and_checks": ["Plane-wave PAW DFT in our DFT code, in periodic amorphous cells of about 72 metal atoms that a learned potential quenched and r²SCAN relaxed. r²SCAN found the structures, and the hybrids are single points there. DD-PBE0 has 1/ε∞ of exact exchange, and HISS is a double range-separated hybrid. Each site is an O that was chosen for having the largest share of its cell's highest filled level in r²SCAN. \"HSE06, relaxed\" is no single point, but has each structure converged again in HSE06. At each charge DFT relaxed starting structures about the site. Where a first round of those gave a form of the wanted sort, with an even number of electrons, a learned potential proposed more. The lowest form of that sort was taken, which needn't be the lowest in the cell. Where hops were searched, it then settled, step by step, into any lower minimum that it reaches with its charge kept, either over less than 0.2 eV or, if that minimum is no hop away, by a way no higher than its lowest hop. The film wasn't annealed about it. No atom comes or goes, and charge 0 is the perfect film. At +2 two O are bonded, as a peroxide. The first starts lay within about 3.5 Å of the chosen O, and were followed wherever they relaxed to. At +1 one hole is trapped, within 4.2 Å of the chosen O, and may lie on other atoms. A single hole counts as trapped if two atoms have at least 0.45 of its spin in r²SCAN, by Hirshfeld's moments. r²SCAN tends to spread a hole, and to distort the film too little about it. It may find none where a hybrid would, and the hybrids' single points may bind one too weakly. That, or a missed form, would make the correlation energy U too low. So a hole was also relaxed in HSE06 directly, with the metals pushed back from one O near the defect, and the spin set there. It began from r²SCAN's lowest minimum, or from the form with no hole, and r²SCAN's starts may include its result. In \"HSE06, relaxed\", levels and comparisons between sites take the lower of the two forms, unless that hole went over 4.2 Å away. Where it's over 0.1 eV the lower, those comparisons leave out the other methods' values that involve this charge, as a film's means always do. They leave out those values in every method where HSE06's hole didn't stay at the defect, and r²SCAN's lies over 0.2 eV above one that spread or went elsewhere. A formation energy has the Fermi level at the same method's conduction edge and has Kumagai and Oba's correction for a charge's images. A level (q/q′) is the Fermi level at which those charges' lowest forms tie. Unless they say otherwise, levels are counted from the same method's conduction edge in the perfect cell, with its atoms at rest, so a positive one is in the band. The valence edge is that cell's highest filled level, and a level under it means that the holes would rather be in the band. Two charges' forms may lie at different places, and what is calculated from both then includes the energy of that move. A site that has no such form, as one that traps nothing, has no value. Two sites that lead to one form count once. The methods share their sites, so they can agree on a difference that is only the sites' scatter. At 30 sites of ten such defects in three compositions, r²SCAN's search was repeated with up to twice the starts and other random shakes. Of their 55 forms, 51 kept their energy within 0.05 eV. The other four differed by 0.3 to 0.5 eV (20 to 35% of r²SCAN's mean gap), two each way, so a search can miss a lower form. In cells four times as large, relaxed again in r²SCAN at the lower cutoff and with no new search, 55 formation energies moved by 0.13 eV, and 39 levels by 0.12 (root mean squares; both about 9% of that gap). Those of charged added O, of two holes and of two trapped electrons moved by up to 0.5. One lone hole spread further there. At the same structures, 16 r²SCAN levels differed in VASP by 0.04 eV, and 47 formation energies by 0.08 (root mean squares; 3 and 6% of that gap). From each method's conduction edge, 27 two-electron levels of added O, and of N, F or Cl in an O's place, lay on average 0.60 eV higher in r²SCAN than in the RPA with G₀W₀'s edge, and 0.42 higher in HSE06 (20 and 14% of G₀W₀'s gap). DD-PBE0's and HISS's differed from the RPA's by 2 and 4% of it (root mean squares). No energy or level of this defect in an amorphous film was compared with a measurement, so those and their trends with composition are unchecked. We found no sound measured energy of a peroxide of In, Ga or Zn. In crystals, the enthalpies of making Li₂O₂, SrO₂ and BaO₂ from their metals' oxides and O₂ were compared with measured ones, at 298 K and with r²SCAN's harmonic modes. HSE06's were too high by 0.29 eV for each added O (a root mean square; 49% of their size), which misses our bar of 0.2 eV, DD-PBE0's by 49%, HISS's by 41% and r²SCAN's by 27%. HSE06's changes between metals were off by 17% of the measured changes, within our bar of 50%. In crystalline β-Ga₂O₃ a spin resonance is put down to a hole that traps itself on one O, though that is disputed. r²SCAN's search found none there, which is a miss. HSE06's direct relaxation was added after that, and so doesn't count, but traps one, with its level 0.14 eV (3% of the gap) over the valence edge. HSE06's gap of amorphous InGaZnO₄ is 21% under measured ones, and DD-PBE0's and HISS's are 8 to 9% over."], "members": [{"member": "In:Ga:Zn = 2:0:1, cooled at 30 K/ps", "note": "Over 7 of 8 sites, with a standard error of about 0.04.", "r²SCAN": -0.96, "HSE06": -1.1, "DD-PBE0": -1.38, "HISS": -1.55, "HSE06, relaxed": -1.12}, {"member": "In:Ga:Zn = 5:1:3, cooled at 10 K/ps", "note": "Over 6 of 6 sites, with a standard error of about 0.05.", "r²SCAN": -1.12, "HSE06": -1.25, "DD-PBE0": -1.57, "HISS": -1.69, "HSE06, relaxed": -1.28}, {"member": "In:Ga:Zn = 3:1:2, cooled at 10 K/ps", "note": "Over 6 of 7 sites, with a standard error of about 0.06.", "r²SCAN": -1.12, "HSE06": -1.26, "DD-PBE0": -1.6, "HISS": -1.69, "HSE06, relaxed": -1.29}, {"member": "In:Ga:Zn = 4:2:3, cooled at 10 K/ps", "note": "Over 6 of 6 sites, with a standard error of about 0.07.", "r²SCAN": -1.24, "HSE06": -1.42, "DD-PBE0": -1.8, "HISS": -1.87, "HSE06, relaxed": -1.45}, {"member": "In:Ga:Zn = 1:1:1, cooled at 10 K/ps", "note": "Over 8 of 8 sites, with a standard error of about 0.06.", "r²SCAN": -1.5, "HSE06": -1.69, "DD-PBE0": -2.1, "HISS": -2.15, "HSE06, relaxed": -1.71}, {"member": "In:Ga:Zn = 1:3:2, cooled at 10 K/ps", "note": "Over 8 of 8 sites, with a standard error of about 0.06.", "r²SCAN": -1.89, "HSE06": -2.12, "DD-PBE0": -2.62, "HISS": -2.61, "HSE06, relaxed": -2.14}, {"member": "In:Ga:Zn = 0:2:1, cooled at 10 K/ps", "note": "Over 8 of 8 sites, with a standard error of about 0.06.", "r²SCAN": -2.14, "HSE06": -2.41, "DD-PBE0": -3.0, "HISS": -2.9, "HSE06, relaxed": -2.43}], "agreement": {"margin": 0.1, "all methods": {"on_each_member's_sign": {"agree": 7, "disagree": 0}, "on_each_pair's_order": {"agree": 20, "disagree": 0, "too_close_to_tell": 1}}, "HSE06 against r²SCAN": {"on_each_member's_sign": {"agree": 7, "disagree": 0}, "on_each_pair's_order": {"agree": 20, "disagree": 0, "too_close_to_tell": 1}, "mean_difference": -0.183, "mean_absolute_difference_as_percent_of_the_mean_size": 12.8, "mean_absolute_difference_in_changes_between_members_as_percent_of_their_mean_size": 11.9}, "DD-PBE0 against r²SCAN": {"on_each_member's_sign": {"agree": 7, "disagree": 0}, "on_each_pair's_order": {"agree": 20, "disagree": 0, "too_close_to_tell": 1}, "mean_difference": -0.586, "mean_absolute_difference_as_percent_of_the_mean_size": 41.1, "mean_absolute_difference_in_changes_between_members_as_percent_of_their_mean_size": 36.6}, "HISS against r²SCAN": {"on_each_member's_sign": {"agree": 7, "disagree": 0}, "on_each_pair's_order": {"agree": 20, "disagree": 0, "too_close_to_tell": 1}, "mean_difference": -0.641, "mean_absolute_difference_as_percent_of_the_mean_size": 45.0, "mean_absolute_difference_in_changes_between_members_as_percent_of_their_mean_size": 17.0}, "HSE06, relaxed against r²SCAN": {"on_each_member's_sign": {"agree": 7, "disagree": 0}, "on_each_pair's_order": {"agree": 20, "disagree": 0, "too_close_to_tell": 1}, "mean_difference": -0.207, "mean_absolute_difference_as_percent_of_the_mean_size": 14.5, "mean_absolute_difference_in_changes_between_members_as_percent_of_their_mean_size": 11.2}}}, {"quantity": "the mean over sites of the level (+2/+1) from the conduction edge, in eV", "methods_and_checks": ["Plane-wave PAW DFT in our DFT code, in periodic amorphous cells of about 72 metal atoms that a learned potential quenched and r²SCAN relaxed. r²SCAN found the structures, and the hybrids are single points there. DD-PBE0 has 1/ε∞ of exact exchange, and HISS is a double range-separated hybrid. Each site is an O that was chosen for having the largest share of its cell's highest filled level in r²SCAN. \"HSE06, relaxed\" is no single point, but has each structure converged again in HSE06. At each charge DFT relaxed starting structures about the site. Where a first round of those gave a form of the wanted sort, with an even number of electrons, a learned potential proposed more. The lowest form of that sort was taken, which needn't be the lowest in the cell. Where hops were searched, it then settled, step by step, into any lower minimum that it reaches with its charge kept, either over less than 0.2 eV or, if that minimum is no hop away, by a way no higher than its lowest hop. The film wasn't annealed about it. No atom comes or goes, and charge 0 is the perfect film. At +2 two O are bonded, as a peroxide. The first starts lay within about 3.5 Å of the chosen O, and were followed wherever they relaxed to. At +1 one hole is trapped, within 4.2 Å of the chosen O, and may lie on other atoms. A single hole counts as trapped if two atoms have at least 0.45 of its spin in r²SCAN, by Hirshfeld's moments. r²SCAN tends to spread a hole, and to distort the film too little about it. It may find none where a hybrid would, and the hybrids' single points may bind one too weakly. That, or a missed form, would make the correlation energy U too low. So a hole was also relaxed in HSE06 directly, with the metals pushed back from one O near the defect, and the spin set there. It began from r²SCAN's lowest minimum, or from the form with no hole, and r²SCAN's starts may include its result. In \"HSE06, relaxed\", levels and comparisons between sites take the lower of the two forms, unless that hole went over 4.2 Å away. Where it's over 0.1 eV the lower, those comparisons leave out the other methods' values that involve this charge, as a film's means always do. They leave out those values in every method where HSE06's hole didn't stay at the defect, and r²SCAN's lies over 0.2 eV above one that spread or went elsewhere. A formation energy has the Fermi level at the same method's conduction edge and has Kumagai and Oba's correction for a charge's images. A level (q/q′) is the Fermi level at which those charges' lowest forms tie. Unless they say otherwise, levels are counted from the same method's conduction edge in the perfect cell, with its atoms at rest, so a positive one is in the band. The valence edge is that cell's highest filled level, and a level under it means that the holes would rather be in the band. Two charges' forms may lie at different places, and what is calculated from both then includes the energy of that move. A site that has no such form, as one that traps nothing, has no value. Two sites that lead to one form count once. The methods share their sites, so they can agree on a difference that is only the sites' scatter. At 30 sites of ten such defects in three compositions, r²SCAN's search was repeated with up to twice the starts and other random shakes. Of their 55 forms, 51 kept their energy within 0.05 eV. The other four differed by 0.3 to 0.5 eV (20 to 35% of r²SCAN's mean gap), two each way, so a search can miss a lower form. In cells four times as large, relaxed again in r²SCAN at the lower cutoff and with no new search, 55 formation energies moved by 0.13 eV, and 39 levels by 0.12 (root mean squares; both about 9% of that gap). Those of charged added O, of two holes and of two trapped electrons moved by up to 0.5. One lone hole spread further there. At the same structures, 16 r²SCAN levels differed in VASP by 0.04 eV, and 47 formation energies by 0.08 (root mean squares; 3 and 6% of that gap). From each method's conduction edge, 27 two-electron levels of added O, and of N, F or Cl in an O's place, lay on average 0.60 eV higher in r²SCAN than in the RPA with G₀W₀'s edge, and 0.42 higher in HSE06 (20 and 14% of G₀W₀'s gap). DD-PBE0's and HISS's differed from the RPA's by 2 and 4% of it (root mean squares). No energy or level of this defect in an amorphous film was compared with a measurement, so those and their trends with composition are unchecked. We found no sound measured energy of a peroxide of In, Ga or Zn. In crystals, the enthalpies of making Li₂O₂, SrO₂ and BaO₂ from their metals' oxides and O₂ were compared with measured ones, at 298 K and with r²SCAN's harmonic modes. HSE06's were too high by 0.29 eV for each added O (a root mean square; 49% of their size), which misses our bar of 0.2 eV, DD-PBE0's by 49%, HISS's by 41% and r²SCAN's by 27%. HSE06's changes between metals were off by 17% of the measured changes, within our bar of 50%. In crystalline β-Ga₂O₃ a spin resonance is put down to a hole that traps itself on one O, though that is disputed. r²SCAN's search found none there, which is a miss. HSE06's direct relaxation was added after that, and so doesn't count, but traps one, with its level 0.14 eV (3% of the gap) over the valence edge. HSE06's gap of amorphous InGaZnO₄ is 21% under measured ones, and DD-PBE0's and HISS's are 8 to 9% over."], "members": [{"member": "In:Ga:Zn = 2:0:1, cooled at 30 K/ps", "note": "Over 7 of 8 sites, with a standard error of about 0.06.", "HSE06, relaxed": -0.65}, {"member": "In:Ga:Zn = 5:1:3, cooled at 10 K/ps", "note": "Over 6 of 6 sites, with a standard error of about 0.07.", "HSE06, relaxed": -1.02}, {"member": "In:Ga:Zn = 3:1:2, cooled at 10 K/ps", "note": "Over 6 of 7 sites, with a standard error of about 0.14.", "HSE06, relaxed": -1.06}, {"member": "In:Ga:Zn = 4:2:3, cooled at 10 K/ps", "note": "Over 5 of 6 sites, with a standard error of about 0.12.", "HSE06, relaxed": -1.18}, {"member": "In:Ga:Zn = 1:1:1, cooled at 10 K/ps", "note": "Over 8 of 8 sites, with a standard error of about 0.07.", "HSE06, relaxed": -1.4}, {"member": "In:Ga:Zn = 1:3:2, cooled at 10 K/ps", "note": "Over 8 of 8 sites, with a standard error of about 0.07.", "HSE06, relaxed": -1.93}, {"member": "In:Ga:Zn = 0:2:1, cooled at 10 K/ps", "note": "Over 8 of 8 sites, with a standard error of about 0.10.", "HSE06, relaxed": -2.14}]}, {"quantity": "the mean over sites of the level (+1/0) from the conduction edge, in eV", "methods_and_checks": ["Plane-wave PAW DFT in our DFT code, in periodic amorphous cells of about 72 metal atoms that a learned potential quenched and r²SCAN relaxed. r²SCAN found the structures, and the hybrids are single points there. DD-PBE0 has 1/ε∞ of exact exchange, and HISS is a double range-separated hybrid. Each site is an O that was chosen for having the largest share of its cell's highest filled level in r²SCAN. \"HSE06, relaxed\" is no single point, but has each structure converged again in HSE06. At each charge DFT relaxed starting structures about the site. Where a first round of those gave a form of the wanted sort, with an even number of electrons, a learned potential proposed more. The lowest form of that sort was taken, which needn't be the lowest in the cell. Where hops were searched, it then settled, step by step, into any lower minimum that it reaches with its charge kept, either over less than 0.2 eV or, if that minimum is no hop away, by a way no higher than its lowest hop. The film wasn't annealed about it. No atom comes or goes, and charge 0 is the perfect film. At +2 two O are bonded, as a peroxide. The first starts lay within about 3.5 Å of the chosen O, and were followed wherever they relaxed to. At +1 one hole is trapped, within 4.2 Å of the chosen O, and may lie on other atoms. A single hole counts as trapped if two atoms have at least 0.45 of its spin in r²SCAN, by Hirshfeld's moments. r²SCAN tends to spread a hole, and to distort the film too little about it. It may find none where a hybrid would, and the hybrids' single points may bind one too weakly. That, or a missed form, would make the correlation energy U too low. So a hole was also relaxed in HSE06 directly, with the metals pushed back from one O near the defect, and the spin set there. It began from r²SCAN's lowest minimum, or from the form with no hole, and r²SCAN's starts may include its result. In \"HSE06, relaxed\", levels and comparisons between sites take the lower of the two forms, unless that hole went over 4.2 Å away. Where it's over 0.1 eV the lower, those comparisons leave out the other methods' values that involve this charge, as a film's means always do. They leave out those values in every method where HSE06's hole didn't stay at the defect, and r²SCAN's lies over 0.2 eV above one that spread or went elsewhere. A formation energy has the Fermi level at the same method's conduction edge and has Kumagai and Oba's correction for a charge's images. A level (q/q′) is the Fermi level at which those charges' lowest forms tie. Unless they say otherwise, levels are counted from the same method's conduction edge in the perfect cell, with its atoms at rest, so a positive one is in the band. The valence edge is that cell's highest filled level, and a level under it means that the holes would rather be in the band. Two charges' forms may lie at different places, and what is calculated from both then includes the energy of that move. A site that has no such form, as one that traps nothing, has no value. Two sites that lead to one form count once. The methods share their sites, so they can agree on a difference that is only the sites' scatter. At 30 sites of ten such defects in three compositions, r²SCAN's search was repeated with up to twice the starts and other random shakes. Of their 55 forms, 51 kept their energy within 0.05 eV. The other four differed by 0.3 to 0.5 eV (20 to 35% of r²SCAN's mean gap), two each way, so a search can miss a lower form. In cells four times as large, relaxed again in r²SCAN at the lower cutoff and with no new search, 55 formation energies moved by 0.13 eV, and 39 levels by 0.12 (root mean squares; both about 9% of that gap). Those of charged added O, of two holes and of two trapped electrons moved by up to 0.5. One lone hole spread further there. At the same structures, 16 r²SCAN levels differed in VASP by 0.04 eV, and 47 formation energies by 0.08 (root mean squares; 3 and 6% of that gap). From each method's conduction edge, 27 two-electron levels of added O, and of N, F or Cl in an O's place, lay on average 0.60 eV higher in r²SCAN than in the RPA with G₀W₀'s edge, and 0.42 higher in HSE06 (20 and 14% of G₀W₀'s gap). DD-PBE0's and HISS's differed from the RPA's by 2 and 4% of it (root mean squares). No energy or level of this defect in an amorphous film was compared with a measurement, so those and their trends with composition are unchecked. We found no sound measured energy of a peroxide of In, Ga or Zn. In crystals, the enthalpies of making Li₂O₂, SrO₂ and BaO₂ from their metals' oxides and O₂ were compared with measured ones, at 298 K and with r²SCAN's harmonic modes. HSE06's were too high by 0.29 eV for each added O (a root mean square; 49% of their size), which misses our bar of 0.2 eV, DD-PBE0's by 49%, HISS's by 41% and r²SCAN's by 27%. HSE06's changes between metals were off by 17% of the measured changes, within our bar of 50%. In crystalline β-Ga₂O₃ a spin resonance is put down to a hole that traps itself on one O, though that is disputed. r²SCAN's search found none there, which is a miss. HSE06's direct relaxation was added after that, and so doesn't count, but traps one, with its level 0.14 eV (3% of the gap) over the valence edge. HSE06's gap of amorphous InGaZnO₄ is 21% under measured ones, and DD-PBE0's and HISS's are 8 to 9% over."], "members": [{"member": "In:Ga:Zn = 2:0:1, cooled at 30 K/ps", "note": "Over 8 of 8 sites, with a standard error of about 0.07.", "HSE06, relaxed": -1.61}, {"member": "In:Ga:Zn = 5:1:3, cooled at 10 K/ps", "note": "Over 6 of 6 sites, with a standard error of about 0.11.", "HSE06, relaxed": -1.55}, {"member": "In:Ga:Zn = 3:1:2, cooled at 10 K/ps", "note": "Over 7 of 7 sites, with a standard error of about 0.09.", "HSE06, relaxed": -1.61}, {"member": "In:Ga:Zn = 4:2:3, cooled at 10 K/ps", "note": "Over 5 of 6 sites, with a standard error of about 0.05.", "HSE06, relaxed": -1.64}, {"member": "In:Ga:Zn = 1:1:1, cooled at 10 K/ps", "note": "Over 8 of 8 sites, with a standard error of about 0.07.", "HSE06, relaxed": -2.02}, {"member": "In:Ga:Zn = 1:3:2, cooled at 10 K/ps", "note": "Over 8 of 8 sites, with a standard error of about 0.08.", "HSE06, relaxed": -2.36}, {"member": "In:Ga:Zn = 0:2:1, cooled at 10 K/ps", "note": "Over 8 of 8 sites, with a standard error of about 0.07.", "HSE06, relaxed": -2.71}]}, {"quantity": "the mean over sites of the level (+2/0) over the valence edge, in eV", "methods_and_checks": ["Plane-wave PAW DFT in our DFT code, in periodic amorphous cells of about 72 metal atoms that a learned potential quenched and r²SCAN relaxed. r²SCAN found the structures, and the hybrids are single points there. DD-PBE0 has 1/ε∞ of exact exchange, and HISS is a double range-separated hybrid. Each site is an O that was chosen for having the largest share of its cell's highest filled level in r²SCAN. \"HSE06, relaxed\" is no single point, but has each structure converged again in HSE06. At each charge DFT relaxed starting structures about the site. Where a first round of those gave a form of the wanted sort, with an even number of electrons, a learned potential proposed more. The lowest form of that sort was taken, which needn't be the lowest in the cell. Where hops were searched, it then settled, step by step, into any lower minimum that it reaches with its charge kept, either over less than 0.2 eV or, if that minimum is no hop away, by a way no higher than its lowest hop. The film wasn't annealed about it. No atom comes or goes, and charge 0 is the perfect film. At +2 two O are bonded, as a peroxide. The first starts lay within about 3.5 Å of the chosen O, and were followed wherever they relaxed to. At +1 one hole is trapped, within 4.2 Å of the chosen O, and may lie on other atoms. A single hole counts as trapped if two atoms have at least 0.45 of its spin in r²SCAN, by Hirshfeld's moments. r²SCAN tends to spread a hole, and to distort the film too little about it. It may find none where a hybrid would, and the hybrids' single points may bind one too weakly. That, or a missed form, would make the correlation energy U too low. So a hole was also relaxed in HSE06 directly, with the metals pushed back from one O near the defect, and the spin set there. It began from r²SCAN's lowest minimum, or from the form with no hole, and r²SCAN's starts may include its result. In \"HSE06, relaxed\", levels and comparisons between sites take the lower of the two forms, unless that hole went over 4.2 Å away. Where it's over 0.1 eV the lower, those comparisons leave out the other methods' values that involve this charge, as a film's means always do. They leave out those values in every method where HSE06's hole didn't stay at the defect, and r²SCAN's lies over 0.2 eV above one that spread or went elsewhere. A formation energy has the Fermi level at the same method's conduction edge and has Kumagai and Oba's correction for a charge's images. A level (q/q′) is the Fermi level at which those charges' lowest forms tie. Unless they say otherwise, levels are counted from the same method's conduction edge in the perfect cell, with its atoms at rest, so a positive one is in the band. The valence edge is that cell's highest filled level, and a level under it means that the holes would rather be in the band. Two charges' forms may lie at different places, and what is calculated from both then includes the energy of that move. A site that has no such form, as one that traps nothing, has no value. Two sites that lead to one form count once. The methods share their sites, so they can agree on a difference that is only the sites' scatter. At 30 sites of ten such defects in three compositions, r²SCAN's search was repeated with up to twice the starts and other random shakes. Of their 55 forms, 51 kept their energy within 0.05 eV. The other four differed by 0.3 to 0.5 eV (20 to 35% of r²SCAN's mean gap), two each way, so a search can miss a lower form. In cells four times as large, relaxed again in r²SCAN at the lower cutoff and with no new search, 55 formation energies moved by 0.13 eV, and 39 levels by 0.12 (root mean squares; both about 9% of that gap). Those of charged added O, of two holes and of two trapped electrons moved by up to 0.5. One lone hole spread further there. At the same structures, 16 r²SCAN levels differed in VASP by 0.04 eV, and 47 formation energies by 0.08 (root mean squares; 3 and 6% of that gap). From each method's conduction edge, 27 two-electron levels of added O, and of N, F or Cl in an O's place, lay on average 0.60 eV higher in r²SCAN than in the RPA with G₀W₀'s edge, and 0.42 higher in HSE06 (20 and 14% of G₀W₀'s gap). DD-PBE0's and HISS's differed from the RPA's by 2 and 4% of it (root mean squares). No energy or level of this defect in an amorphous film was compared with a measurement, so those and their trends with composition are unchecked. We found no sound measured energy of a peroxide of In, Ga or Zn. In crystals, the enthalpies of making Li₂O₂, SrO₂ and BaO₂ from their metals' oxides and O₂ were compared with measured ones, at 298 K and with r²SCAN's harmonic modes. HSE06's were too high by 0.29 eV for each added O (a root mean square; 49% of their size), which misses our bar of 0.2 eV, DD-PBE0's by 49%, HISS's by 41% and r²SCAN's by 27%. HSE06's changes between metals were off by 17% of the measured changes, within our bar of 50%. In crystalline β-Ga₂O₃ a spin resonance is put down to a hole that traps itself on one O, though that is disputed. r²SCAN's search found none there, which is a miss. HSE06's direct relaxation was added after that, and so doesn't count, but traps one, with its level 0.14 eV (3% of the gap) over the valence edge. HSE06's gap of amorphous InGaZnO₄ is 21% under measured ones, and DD-PBE0's and HISS's are 8 to 9% over."], "members": [{"member": "In:Ga:Zn = 2:0:1, cooled at 30 K/ps", "note": "Over 7 of 8 sites, with a standard error of about 0.04.", "r²SCAN": -0.08, "HSE06": 0.82, "DD-PBE0": 1.18, "HISS": 1.24, "HSE06, relaxed": 0.87}, {"member": "In:Ga:Zn = 5:1:3, cooled at 10 K/ps", "note": "Over 6 of 6 sites, with a standard error of about 0.06.", "r²SCAN": -0.08, "HSE06": 0.86, "DD-PBE0": 1.27, "HISS": 1.32, "HSE06, relaxed": 0.88}, {"member": "In:Ga:Zn = 3:1:2, cooled at 10 K/ps", "note": "Over 6 of 7 sites, with a standard error of about 0.05.", "r²SCAN": -0.03, "HSE06": 0.91, "DD-PBE0": 1.36, "HISS": 1.38, "HSE06, relaxed": 0.92}, {"member": "In:Ga:Zn = 4:2:3, cooled at 10 K/ps", "note": "Over 6 of 6 sites, with a standard error of about 0.06.", "r²SCAN": -0.15, "HSE06": 0.77, "DD-PBE0": 1.25, "HISS": 1.24, "HSE06, relaxed": 0.8}, {"member": "In:Ga:Zn = 1:1:1, cooled at 10 K/ps", "note": "Over 8 of 8 sites, with a standard error of about 0.06.", "r²SCAN": -0.13, "HSE06": 0.8, "DD-PBE0": 1.33, "HISS": 1.24, "HSE06, relaxed": 0.83}, {"member": "In:Ga:Zn = 1:3:2, cooled at 10 K/ps", "note": "Over 8 of 8 sites, with a standard error of about 0.06.", "r²SCAN": -0.22, "HSE06": 0.71, "DD-PBE0": 1.35, "HISS": 1.16, "HSE06, relaxed": 0.75}, {"member": "In:Ga:Zn = 0:2:1, cooled at 10 K/ps", "note": "Over 8 of 8 sites, with a standard error of about 0.07.", "r²SCAN": -0.26, "HSE06": 0.69, "DD-PBE0": 1.44, "HISS": 1.15, "HSE06, relaxed": 0.7}], "agreement": {"margin": 0.1, "all methods": {"on_each_member's_sign": {"agree": 0, "disagree": 4, "too_close_to_tell": 3}, "on_each_pair's_order": {"agree": 1, "disagree": 5, "too_close_to_tell": 15}}, "HSE06 against r²SCAN": {"on_each_member's_sign": {"agree": 0, "disagree": 4, "too_close_to_tell": 3}, "on_each_pair's_order": {"agree": 8, "disagree": 0, "too_close_to_tell": 13}, "mean_difference": 0.93, "mean_absolute_difference_as_percent_of_the_mean_size": 685.3, "mean_absolute_difference_in_changes_between_members_as_percent_of_their_mean_size": null}, "DD-PBE0 against r²SCAN": {"on_each_member's_sign": {"agree": 0, "disagree": 4, "too_close_to_tell": 3}, "on_each_pair's_order": {"agree": 1, "disagree": 5, "too_close_to_tell": 15}, "mean_difference": 1.45, "mean_absolute_difference_as_percent_of_the_mean_size": 1066.3, "mean_absolute_difference_in_changes_between_members_as_percent_of_their_mean_size": null}, "HISS against r²SCAN": {"on_each_member's_sign": {"agree": 0, "disagree": 4, "too_close_to_tell": 3}, "on_each_pair's_order": {"agree": 5, "disagree": 0, "too_close_to_tell": 16}, "mean_difference": 1.38, "mean_absolute_difference_as_percent_of_the_mean_size": 1018.9, "mean_absolute_difference_in_changes_between_members_as_percent_of_their_mean_size": null}, "HSE06, relaxed against r²SCAN": {"on_each_member's_sign": {"agree": 0, "disagree": 4, "too_close_to_tell": 3}, "on_each_pair's_order": {"agree": 8, "disagree": 0, "too_close_to_tell": 13}, "mean_difference": 0.957, "mean_absolute_difference_as_percent_of_the_mean_size": 705.3, "mean_absolute_difference_in_changes_between_members_as_percent_of_their_mean_size": null}}}, {"quantity": "the mean over sites of the level (+2/+1) over the valence edge, in eV", "methods_and_checks": ["Plane-wave PAW DFT in our DFT code, in periodic amorphous cells of about 72 metal atoms that a learned potential quenched and r²SCAN relaxed. r²SCAN found the structures, and the hybrids are single points there. DD-PBE0 has 1/ε∞ of exact exchange, and HISS is a double range-separated hybrid. Each site is an O that was chosen for having the largest share of its cell's highest filled level in r²SCAN. \"HSE06, relaxed\" is no single point, but has each structure converged again in HSE06. At each charge DFT relaxed starting structures about the site. Where a first round of those gave a form of the wanted sort, with an even number of electrons, a learned potential proposed more. The lowest form of that sort was taken, which needn't be the lowest in the cell. Where hops were searched, it then settled, step by step, into any lower minimum that it reaches with its charge kept, either over less than 0.2 eV or, if that minimum is no hop away, by a way no higher than its lowest hop. The film wasn't annealed about it. No atom comes or goes, and charge 0 is the perfect film. At +2 two O are bonded, as a peroxide. The first starts lay within about 3.5 Å of the chosen O, and were followed wherever they relaxed to. At +1 one hole is trapped, within 4.2 Å of the chosen O, and may lie on other atoms. A single hole counts as trapped if two atoms have at least 0.45 of its spin in r²SCAN, by Hirshfeld's moments. r²SCAN tends to spread a hole, and to distort the film too little about it. It may find none where a hybrid would, and the hybrids' single points may bind one too weakly. That, or a missed form, would make the correlation energy U too low. So a hole was also relaxed in HSE06 directly, with the metals pushed back from one O near the defect, and the spin set there. It began from r²SCAN's lowest minimum, or from the form with no hole, and r²SCAN's starts may include its result. In \"HSE06, relaxed\", levels and comparisons between sites take the lower of the two forms, unless that hole went over 4.2 Å away. Where it's over 0.1 eV the lower, those comparisons leave out the other methods' values that involve this charge, as a film's means always do. They leave out those values in every method where HSE06's hole didn't stay at the defect, and r²SCAN's lies over 0.2 eV above one that spread or went elsewhere. A formation energy has the Fermi level at the same method's conduction edge and has Kumagai and Oba's correction for a charge's images. A level (q/q′) is the Fermi level at which those charges' lowest forms tie. Unless they say otherwise, levels are counted from the same method's conduction edge in the perfect cell, with its atoms at rest, so a positive one is in the band. The valence edge is that cell's highest filled level, and a level under it means that the holes would rather be in the band. Two charges' forms may lie at different places, and what is calculated from both then includes the energy of that move. A site that has no such form, as one that traps nothing, has no value. Two sites that lead to one form count once. The methods share their sites, so they can agree on a difference that is only the sites' scatter. At 30 sites of ten such defects in three compositions, r²SCAN's search was repeated with up to twice the starts and other random shakes. Of their 55 forms, 51 kept their energy within 0.05 eV. The other four differed by 0.3 to 0.5 eV (20 to 35% of r²SCAN's mean gap), two each way, so a search can miss a lower form. In cells four times as large, relaxed again in r²SCAN at the lower cutoff and with no new search, 55 formation energies moved by 0.13 eV, and 39 levels by 0.12 (root mean squares; both about 9% of that gap). Those of charged added O, of two holes and of two trapped electrons moved by up to 0.5. One lone hole spread further there. At the same structures, 16 r²SCAN levels differed in VASP by 0.04 eV, and 47 formation energies by 0.08 (root mean squares; 3 and 6% of that gap). From each method's conduction edge, 27 two-electron levels of added O, and of N, F or Cl in an O's place, lay on average 0.60 eV higher in r²SCAN than in the RPA with G₀W₀'s edge, and 0.42 higher in HSE06 (20 and 14% of G₀W₀'s gap). DD-PBE0's and HISS's differed from the RPA's by 2 and 4% of it (root mean squares). No energy or level of this defect in an amorphous film was compared with a measurement, so those and their trends with composition are unchecked. We found no sound measured energy of a peroxide of In, Ga or Zn. In crystals, the enthalpies of making Li₂O₂, SrO₂ and BaO₂ from their metals' oxides and O₂ were compared with measured ones, at 298 K and with r²SCAN's harmonic modes. HSE06's were too high by 0.29 eV for each added O (a root mean square; 49% of their size), which misses our bar of 0.2 eV, DD-PBE0's by 49%, HISS's by 41% and r²SCAN's by 27%. HSE06's changes between metals were off by 17% of the measured changes, within our bar of 50%. In crystalline β-Ga₂O₃ a spin resonance is put down to a hole that traps itself on one O, though that is disputed. r²SCAN's search found none there, which is a miss. HSE06's direct relaxation was added after that, and so doesn't count, but traps one, with its level 0.14 eV (3% of the gap) over the valence edge. HSE06's gap of amorphous InGaZnO₄ is 21% under measured ones, and DD-PBE0's and HISS's are 8 to 9% over."], "members": [{"member": "In:Ga:Zn = 2:0:1, cooled at 30 K/ps", "note": "Over 7 of 8 sites, with a standard error of about 0.06.", "HSE06, relaxed": 1.34}, {"member": "In:Ga:Zn = 5:1:3, cooled at 10 K/ps", "note": "Over 6 of 6 sites, with a standard error of about 0.10.", "HSE06, relaxed": 1.14}, {"member": "In:Ga:Zn = 3:1:2, cooled at 10 K/ps", "note": "Over 6 of 7 sites, with a standard error of about 0.13.", "HSE06, relaxed": 1.16}, {"member": "In:Ga:Zn = 4:2:3, cooled at 10 K/ps", "note": "Over 5 of 6 sites, with a standard error of about 0.09.", "HSE06, relaxed": 1.07}, {"member": "In:Ga:Zn = 1:1:1, cooled at 10 K/ps", "note": "Over 8 of 8 sites, with a standard error of about 0.08.", "HSE06, relaxed": 1.14}, {"member": "In:Ga:Zn = 1:3:2, cooled at 10 K/ps", "note": "Over 8 of 8 sites, with a standard error of about 0.07.", "HSE06, relaxed": 0.96}, {"member": "In:Ga:Zn = 0:2:1, cooled at 10 K/ps", "note": "Over 8 of 8 sites, with a standard error of about 0.14.", "HSE06, relaxed": 0.99}]}, {"quantity": "the mean over sites of the level (+1/0) over the valence edge, in eV", "methods_and_checks": ["Plane-wave PAW DFT in our DFT code, in periodic amorphous cells of about 72 metal atoms that a learned potential quenched and r²SCAN relaxed. r²SCAN found the structures, and the hybrids are single points there. DD-PBE0 has 1/ε∞ of exact exchange, and HISS is a double range-separated hybrid. Each site is an O that was chosen for having the largest share of its cell's highest filled level in r²SCAN. \"HSE06, relaxed\" is no single point, but has each structure converged again in HSE06. At each charge DFT relaxed starting structures about the site. Where a first round of those gave a form of the wanted sort, with an even number of electrons, a learned potential proposed more. The lowest form of that sort was taken, which needn't be the lowest in the cell. Where hops were searched, it then settled, step by step, into any lower minimum that it reaches with its charge kept, either over less than 0.2 eV or, if that minimum is no hop away, by a way no higher than its lowest hop. The film wasn't annealed about it. No atom comes or goes, and charge 0 is the perfect film. At +2 two O are bonded, as a peroxide. The first starts lay within about 3.5 Å of the chosen O, and were followed wherever they relaxed to. At +1 one hole is trapped, within 4.2 Å of the chosen O, and may lie on other atoms. A single hole counts as trapped if two atoms have at least 0.45 of its spin in r²SCAN, by Hirshfeld's moments. r²SCAN tends to spread a hole, and to distort the film too little about it. It may find none where a hybrid would, and the hybrids' single points may bind one too weakly. That, or a missed form, would make the correlation energy U too low. So a hole was also relaxed in HSE06 directly, with the metals pushed back from one O near the defect, and the spin set there. It began from r²SCAN's lowest minimum, or from the form with no hole, and r²SCAN's starts may include its result. In \"HSE06, relaxed\", levels and comparisons between sites take the lower of the two forms, unless that hole went over 4.2 Å away. Where it's over 0.1 eV the lower, those comparisons leave out the other methods' values that involve this charge, as a film's means always do. They leave out those values in every method where HSE06's hole didn't stay at the defect, and r²SCAN's lies over 0.2 eV above one that spread or went elsewhere. A formation energy has the Fermi level at the same method's conduction edge and has Kumagai and Oba's correction for a charge's images. A level (q/q′) is the Fermi level at which those charges' lowest forms tie. Unless they say otherwise, levels are counted from the same method's conduction edge in the perfect cell, with its atoms at rest, so a positive one is in the band. The valence edge is that cell's highest filled level, and a level under it means that the holes would rather be in the band. Two charges' forms may lie at different places, and what is calculated from both then includes the energy of that move. A site that has no such form, as one that traps nothing, has no value. Two sites that lead to one form count once. The methods share their sites, so they can agree on a difference that is only the sites' scatter. At 30 sites of ten such defects in three compositions, r²SCAN's search was repeated with up to twice the starts and other random shakes. Of their 55 forms, 51 kept their energy within 0.05 eV. The other four differed by 0.3 to 0.5 eV (20 to 35% of r²SCAN's mean gap), two each way, so a search can miss a lower form. In cells four times as large, relaxed again in r²SCAN at the lower cutoff and with no new search, 55 formation energies moved by 0.13 eV, and 39 levels by 0.12 (root mean squares; both about 9% of that gap). Those of charged added O, of two holes and of two trapped electrons moved by up to 0.5. One lone hole spread further there. At the same structures, 16 r²SCAN levels differed in VASP by 0.04 eV, and 47 formation energies by 0.08 (root mean squares; 3 and 6% of that gap). From each method's conduction edge, 27 two-electron levels of added O, and of N, F or Cl in an O's place, lay on average 0.60 eV higher in r²SCAN than in the RPA with G₀W₀'s edge, and 0.42 higher in HSE06 (20 and 14% of G₀W₀'s gap). DD-PBE0's and HISS's differed from the RPA's by 2 and 4% of it (root mean squares). No energy or level of this defect in an amorphous film was compared with a measurement, so those and their trends with composition are unchecked. We found no sound measured energy of a peroxide of In, Ga or Zn. In crystals, the enthalpies of making Li₂O₂, SrO₂ and BaO₂ from their metals' oxides and O₂ were compared with measured ones, at 298 K and with r²SCAN's harmonic modes. HSE06's were too high by 0.29 eV for each added O (a root mean square; 49% of their size), which misses our bar of 0.2 eV, DD-PBE0's by 49%, HISS's by 41% and r²SCAN's by 27%. HSE06's changes between metals were off by 17% of the measured changes, within our bar of 50%. In crystalline β-Ga₂O₃ a spin resonance is put down to a hole that traps itself on one O, though that is disputed. r²SCAN's search found none there, which is a miss. HSE06's direct relaxation was added after that, and so doesn't count, but traps one, with its level 0.14 eV (3% of the gap) over the valence edge. HSE06's gap of amorphous InGaZnO₄ is 21% under measured ones, and DD-PBE0's and HISS's are 8 to 9% over."], "members": [{"member": "In:Ga:Zn = 2:0:1, cooled at 30 K/ps", "note": "Over 8 of 8 sites, with a standard error of about 0.06.", "HSE06, relaxed": 0.37}, {"member": "In:Ga:Zn = 5:1:3, cooled at 10 K/ps", "note": "Over 6 of 6 sites, with a standard error of about 0.09.", "HSE06, relaxed": 0.61}, {"member": "In:Ga:Zn = 3:1:2, cooled at 10 K/ps", "note": "Over 7 of 7 sites, with a standard error of about 0.07.", "HSE06, relaxed": 0.63}, {"member": "In:Ga:Zn = 4:2:3, cooled at 10 K/ps", "note": "Over 5 of 6 sites, with a standard error of about 0.05.", "HSE06, relaxed": 0.62}, {"member": "In:Ga:Zn = 1:1:1, cooled at 10 K/ps", "note": "Over 8 of 8 sites, with a standard error of about 0.06.", "HSE06, relaxed": 0.52}, {"member": "In:Ga:Zn = 1:3:2, cooled at 10 K/ps", "note": "Over 8 of 8 sites, with a standard error of about 0.08.", "HSE06, relaxed": 0.54}, {"member": "In:Ga:Zn = 0:2:1, cooled at 10 K/ps", "note": "Over 8 of 8 sites, with a standard error of about 0.02.", "HSE06, relaxed": 0.41}]}, {"quantity": "the mean over sites of the correlation energy U, which is the second electron's level less the first's, in eV", "methods_and_checks": ["Plane-wave PAW DFT in our DFT code, in periodic amorphous cells of about 72 metal atoms that a learned potential quenched and r²SCAN relaxed. r²SCAN found the structures, and the hybrids are single points there. DD-PBE0 has 1/ε∞ of exact exchange, and HISS is a double range-separated hybrid. Each site is an O that was chosen for having the largest share of its cell's highest filled level in r²SCAN. \"HSE06, relaxed\" is no single point, but has each structure converged again in HSE06. At each charge DFT relaxed starting structures about the site. Where a first round of those gave a form of the wanted sort, with an even number of electrons, a learned potential proposed more. The lowest form of that sort was taken, which needn't be the lowest in the cell. Where hops were searched, it then settled, step by step, into any lower minimum that it reaches with its charge kept, either over less than 0.2 eV or, if that minimum is no hop away, by a way no higher than its lowest hop. The film wasn't annealed about it. No atom comes or goes, and charge 0 is the perfect film. At +2 two O are bonded, as a peroxide. The first starts lay within about 3.5 Å of the chosen O, and were followed wherever they relaxed to. At +1 one hole is trapped, within 4.2 Å of the chosen O, and may lie on other atoms. A single hole counts as trapped if two atoms have at least 0.45 of its spin in r²SCAN, by Hirshfeld's moments. r²SCAN tends to spread a hole, and to distort the film too little about it. It may find none where a hybrid would, and the hybrids' single points may bind one too weakly. That, or a missed form, would make the correlation energy U too low. So a hole was also relaxed in HSE06 directly, with the metals pushed back from one O near the defect, and the spin set there. It began from r²SCAN's lowest minimum, or from the form with no hole, and r²SCAN's starts may include its result. In \"HSE06, relaxed\", levels and comparisons between sites take the lower of the two forms, unless that hole went over 4.2 Å away. Where it's over 0.1 eV the lower, those comparisons leave out the other methods' values that involve this charge, as a film's means always do. They leave out those values in every method where HSE06's hole didn't stay at the defect, and r²SCAN's lies over 0.2 eV above one that spread or went elsewhere. A formation energy has the Fermi level at the same method's conduction edge and has Kumagai and Oba's correction for a charge's images. A level (q/q′) is the Fermi level at which those charges' lowest forms tie. Unless they say otherwise, levels are counted from the same method's conduction edge in the perfect cell, with its atoms at rest, so a positive one is in the band. The valence edge is that cell's highest filled level, and a level under it means that the holes would rather be in the band. Two charges' forms may lie at different places, and what is calculated from both then includes the energy of that move. A site that has no such form, as one that traps nothing, has no value. Two sites that lead to one form count once. The methods share their sites, so they can agree on a difference that is only the sites' scatter. At 30 sites of ten such defects in three compositions, r²SCAN's search was repeated with up to twice the starts and other random shakes. Of their 55 forms, 51 kept their energy within 0.05 eV. The other four differed by 0.3 to 0.5 eV (20 to 35% of r²SCAN's mean gap), two each way, so a search can miss a lower form. In cells four times as large, relaxed again in r²SCAN at the lower cutoff and with no new search, 55 formation energies moved by 0.13 eV, and 39 levels by 0.12 (root mean squares; both about 9% of that gap). Those of charged added O, of two holes and of two trapped electrons moved by up to 0.5. One lone hole spread further there. At the same structures, 16 r²SCAN levels differed in VASP by 0.04 eV, and 47 formation energies by 0.08 (root mean squares; 3 and 6% of that gap). From each method's conduction edge, 27 two-electron levels of added O, and of N, F or Cl in an O's place, lay on average 0.60 eV higher in r²SCAN than in the RPA with G₀W₀'s edge, and 0.42 higher in HSE06 (20 and 14% of G₀W₀'s gap). DD-PBE0's and HISS's differed from the RPA's by 2 and 4% of it (root mean squares). No energy or level of this defect in an amorphous film was compared with a measurement, so those and their trends with composition are unchecked. We found no sound measured energy of a peroxide of In, Ga or Zn. In crystals, the enthalpies of making Li₂O₂, SrO₂ and BaO₂ from their metals' oxides and O₂ were compared with measured ones, at 298 K and with r²SCAN's harmonic modes. HSE06's were too high by 0.29 eV for each added O (a root mean square; 49% of their size), which misses our bar of 0.2 eV, DD-PBE0's by 49%, HISS's by 41% and r²SCAN's by 27%. HSE06's changes between metals were off by 17% of the measured changes, within our bar of 50%. In crystalline β-Ga₂O₃ a spin resonance is put down to a hole that traps itself on one O, though that is disputed. r²SCAN's search found none there, which is a miss. HSE06's direct relaxation was added after that, and so doesn't count, but traps one, with its level 0.14 eV (3% of the gap) over the valence edge. HSE06's gap of amorphous InGaZnO₄ is 21% under measured ones, and DD-PBE0's and HISS's are 8 to 9% over."], "members": [{"member": "In:Ga:Zn = 2:0:1, cooled at 30 K/ps", "note": "Over 7 of 8 sites, with a standard error of about 0.10.", "HSE06, relaxed": -0.94}, {"member": "In:Ga:Zn = 5:1:3, cooled at 10 K/ps", "note": "Over 6 of 6 sites, with a standard error of about 0.15.", "HSE06, relaxed": -0.53}, {"member": "In:Ga:Zn = 3:1:2, cooled at 10 K/ps", "note": "Over 6 of 7 sites, with a standard error of about 0.17.", "HSE06, relaxed": -0.48}, {"member": "In:Ga:Zn = 4:2:3, cooled at 10 K/ps", "note": "Over 5 of 6 sites, with a standard error of about 0.12.", "HSE06, relaxed": -0.46}, {"member": "In:Ga:Zn = 1:1:1, cooled at 10 K/ps", "note": "Over 8 of 8 sites, with a standard error of about 0.07.", "HSE06, relaxed": -0.62}, {"member": "In:Ga:Zn = 1:3:2, cooled at 10 K/ps", "note": "Over 8 of 8 sites, with a standard error of about 0.09.", "HSE06, relaxed": -0.42}, {"member": "In:Ga:Zn = 0:2:1, cooled at 10 K/ps", "note": "Over 8 of 8 sites, with a standard error of about 0.13.", "HSE06, relaxed": -0.58}]}, {"quantity": "the mean over sites of the formation energy at charge +2, in eV", "methods_and_checks": ["Plane-wave PAW DFT in our DFT code, in periodic amorphous cells of about 72 metal atoms that a learned potential quenched and r²SCAN relaxed. r²SCAN found the structures, and the hybrids are single points there. DD-PBE0 has 1/ε∞ of exact exchange, and HISS is a double range-separated hybrid. Each site is an O that was chosen for having the largest share of its cell's highest filled level in r²SCAN. \"HSE06, relaxed\" is no single point, but has each structure converged again in HSE06. At each charge DFT relaxed starting structures about the site. Where a first round of those gave a form of the wanted sort, with an even number of electrons, a learned potential proposed more. The lowest form of that sort was taken, which needn't be the lowest in the cell. Where hops were searched, it then settled, step by step, into any lower minimum that it reaches with its charge kept, either over less than 0.2 eV or, if that minimum is no hop away, by a way no higher than its lowest hop. The film wasn't annealed about it. No atom comes or goes, and charge 0 is the perfect film. At +2 two O are bonded, as a peroxide. The first starts lay within about 3.5 Å of the chosen O, and were followed wherever they relaxed to. At +1 one hole is trapped, within 4.2 Å of the chosen O, and may lie on other atoms. A single hole counts as trapped if two atoms have at least 0.45 of its spin in r²SCAN, by Hirshfeld's moments. r²SCAN tends to spread a hole, and to distort the film too little about it. It may find none where a hybrid would, and the hybrids' single points may bind one too weakly. That, or a missed form, would make the correlation energy U too low. So a hole was also relaxed in HSE06 directly, with the metals pushed back from one O near the defect, and the spin set there. It began from r²SCAN's lowest minimum, or from the form with no hole, and r²SCAN's starts may include its result. In \"HSE06, relaxed\", levels and comparisons between sites take the lower of the two forms, unless that hole went over 4.2 Å away. Where it's over 0.1 eV the lower, those comparisons leave out the other methods' values that involve this charge, as a film's means always do. They leave out those values in every method where HSE06's hole didn't stay at the defect, and r²SCAN's lies over 0.2 eV above one that spread or went elsewhere. A formation energy has the Fermi level at the same method's conduction edge and has Kumagai and Oba's correction for a charge's images. A level (q/q′) is the Fermi level at which those charges' lowest forms tie. Unless they say otherwise, levels are counted from the same method's conduction edge in the perfect cell, with its atoms at rest, so a positive one is in the band. The valence edge is that cell's highest filled level, and a level under it means that the holes would rather be in the band. Two charges' forms may lie at different places, and what is calculated from both then includes the energy of that move. A site that has no such form, as one that traps nothing, has no value. Two sites that lead to one form count once. The methods share their sites, so they can agree on a difference that is only the sites' scatter. At 30 sites of ten such defects in three compositions, r²SCAN's search was repeated with up to twice the starts and other random shakes. Of their 55 forms, 51 kept their energy within 0.05 eV. The other four differed by 0.3 to 0.5 eV (20 to 35% of r²SCAN's mean gap), two each way, so a search can miss a lower form. In cells four times as large, relaxed again in r²SCAN at the lower cutoff and with no new search, 55 formation energies moved by 0.13 eV, and 39 levels by 0.12 (root mean squares; both about 9% of that gap). Those of charged added O, of two holes and of two trapped electrons moved by up to 0.5. One lone hole spread further there. At the same structures, 16 r²SCAN levels differed in VASP by 0.04 eV, and 47 formation energies by 0.08 (root mean squares; 3 and 6% of that gap). From each method's conduction edge, 27 two-electron levels of added O, and of N, F or Cl in an O's place, lay on average 0.60 eV higher in r²SCAN than in the RPA with G₀W₀'s edge, and 0.42 higher in HSE06 (20 and 14% of G₀W₀'s gap). DD-PBE0's and HISS's differed from the RPA's by 2 and 4% of it (root mean squares). No energy or level of this defect in an amorphous film was compared with a measurement, so those and their trends with composition are unchecked. We found no sound measured energy of a peroxide of In, Ga or Zn. In crystals, the enthalpies of making Li₂O₂, SrO₂ and BaO₂ from their metals' oxides and O₂ were compared with measured ones, at 298 K and with r²SCAN's harmonic modes. HSE06's were too high by 0.29 eV for each added O (a root mean square; 49% of their size), which misses our bar of 0.2 eV, DD-PBE0's by 49%, HISS's by 41% and r²SCAN's by 27%. HSE06's changes between metals were off by 17% of the measured changes, within our bar of 50%. In crystalline β-Ga₂O₃ a spin resonance is put down to a hole that traps itself on one O, though that is disputed. r²SCAN's search found none there, which is a miss. HSE06's direct relaxation was added after that, and so doesn't count, but traps one, with its level 0.14 eV (3% of the gap) over the valence edge. HSE06's gap of amorphous InGaZnO₄ is 21% under measured ones, and DD-PBE0's and HISS's are 8 to 9% over."], "members": [{"member": "In:Ga:Zn = 2:0:1, cooled at 30 K/ps", "note": "Over 7 of 8 sites, with a standard error of about 0.09.", "r²SCAN": 1.91, "HSE06": 2.19, "DD-PBE0": 2.77, "HISS": 3.11, "HSE06, relaxed": 2.24}, {"member": "In:Ga:Zn = 5:1:3, cooled at 10 K/ps", "note": "Over 6 of 6 sites, with a standard error of about 0.11.", "r²SCAN": 2.24, "HSE06": 2.49, "DD-PBE0": 3.14, "HISS": 3.39, "HSE06, relaxed": 2.57}, {"member": "In:Ga:Zn = 3:1:2, cooled at 10 K/ps", "note": "Over 6 of 7 sites, with a standard error of about 0.12.", "r²SCAN": 2.24, "HSE06": 2.51, "DD-PBE0": 3.2, "HISS": 3.39, "HSE06, relaxed": 2.59}, {"member": "In:Ga:Zn = 4:2:3, cooled at 10 K/ps", "note": "Over 6 of 6 sites, with a standard error of about 0.14.", "r²SCAN": 2.49, "HSE06": 2.84, "DD-PBE0": 3.59, "HISS": 3.75, "HSE06, relaxed": 2.89}, {"member": "In:Ga:Zn = 1:1:1, cooled at 10 K/ps", "note": "Over 8 of 8 sites, with a standard error of about 0.12.", "r²SCAN": 3.0, "HSE06": 3.37, "DD-PBE0": 4.2, "HISS": 4.3, "HSE06, relaxed": 3.42}, {"member": "In:Ga:Zn = 1:3:2, cooled at 10 K/ps", "note": "Over 8 of 8 sites, with a standard error of about 0.12.", "r²SCAN": 3.78, "HSE06": 4.25, "DD-PBE0": 5.24, "HISS": 5.21, "HSE06, relaxed": 4.29}, {"member": "In:Ga:Zn = 0:2:1, cooled at 10 K/ps", "note": "Over 8 of 8 sites, with a standard error of about 0.12.", "r²SCAN": 4.27, "HSE06": 4.82, "DD-PBE0": 6.0, "HISS": 5.79, "HSE06, relaxed": 4.85}], "agreement": {"margin": 0.2, "all methods": {"on_each_member's_sign": {"agree": 7, "disagree": 0}, "on_each_pair's_order": {"agree": 20, "disagree": 0, "too_close_to_tell": 1}}, "HSE06 against r²SCAN": {"on_each_member's_sign": {"agree": 7, "disagree": 0}, "on_each_pair's_order": {"agree": 20, "disagree": 0, "too_close_to_tell": 1}, "mean_difference": 0.363, "mean_absolute_difference_as_percent_of_the_mean_size": 12.7, "mean_absolute_difference_in_changes_between_members_as_percent_of_their_mean_size": 12.7}, "DD-PBE0 against r²SCAN": {"on_each_member's_sign": {"agree": 7, "disagree": 0}, "on_each_pair's_order": {"agree": 20, "disagree": 0, "too_close_to_tell": 1}, "mean_difference": 1.17, "mean_absolute_difference_as_percent_of_the_mean_size": 41.2, "mean_absolute_difference_in_changes_between_members_as_percent_of_their_mean_size": 36.4}, "HISS against r²SCAN": {"on_each_member's_sign": {"agree": 7, "disagree": 0}, "on_each_pair's_order": {"agree": 20, "disagree": 0, "too_close_to_tell": 1}, "mean_difference": 1.29, "mean_absolute_difference_as_percent_of_the_mean_size": 45.2, "mean_absolute_difference_in_changes_between_members_as_percent_of_their_mean_size": 16.2}, "HSE06, relaxed against r²SCAN": {"on_each_member's_sign": {"agree": 7, "disagree": 0}, "on_each_pair's_order": {"agree": 20, "disagree": 0, "too_close_to_tell": 1}, "mean_difference": 0.417, "mean_absolute_difference_as_percent_of_the_mean_size": 14.7, "mean_absolute_difference_in_changes_between_members_as_percent_of_their_mean_size": 10.8}}}, {"quantity": "the mean over sites of the formation energy at charge +1, in eV", "methods_and_checks": ["Plane-wave PAW DFT in our DFT code, in periodic amorphous cells of about 72 metal atoms that a learned potential quenched and r²SCAN relaxed. r²SCAN found the structures, and the hybrids are single points there. DD-PBE0 has 1/ε∞ of exact exchange, and HISS is a double range-separated hybrid. Each site is an O that was chosen for having the largest share of its cell's highest filled level in r²SCAN. \"HSE06, relaxed\" is no single point, but has each structure converged again in HSE06. At each charge DFT relaxed starting structures about the site. Where a first round of those gave a form of the wanted sort, with an even number of electrons, a learned potential proposed more. The lowest form of that sort was taken, which needn't be the lowest in the cell. Where hops were searched, it then settled, step by step, into any lower minimum that it reaches with its charge kept, either over less than 0.2 eV or, if that minimum is no hop away, by a way no higher than its lowest hop. The film wasn't annealed about it. No atom comes or goes, and charge 0 is the perfect film. At +2 two O are bonded, as a peroxide. The first starts lay within about 3.5 Å of the chosen O, and were followed wherever they relaxed to. At +1 one hole is trapped, within 4.2 Å of the chosen O, and may lie on other atoms. A single hole counts as trapped if two atoms have at least 0.45 of its spin in r²SCAN, by Hirshfeld's moments. r²SCAN tends to spread a hole, and to distort the film too little about it. It may find none where a hybrid would, and the hybrids' single points may bind one too weakly. That, or a missed form, would make the correlation energy U too low. So a hole was also relaxed in HSE06 directly, with the metals pushed back from one O near the defect, and the spin set there. It began from r²SCAN's lowest minimum, or from the form with no hole, and r²SCAN's starts may include its result. In \"HSE06, relaxed\", levels and comparisons between sites take the lower of the two forms, unless that hole went over 4.2 Å away. Where it's over 0.1 eV the lower, those comparisons leave out the other methods' values that involve this charge, as a film's means always do. They leave out those values in every method where HSE06's hole didn't stay at the defect, and r²SCAN's lies over 0.2 eV above one that spread or went elsewhere. A formation energy has the Fermi level at the same method's conduction edge and has Kumagai and Oba's correction for a charge's images. A level (q/q′) is the Fermi level at which those charges' lowest forms tie. Unless they say otherwise, levels are counted from the same method's conduction edge in the perfect cell, with its atoms at rest, so a positive one is in the band. The valence edge is that cell's highest filled level, and a level under it means that the holes would rather be in the band. Two charges' forms may lie at different places, and what is calculated from both then includes the energy of that move. A site that has no such form, as one that traps nothing, has no value. Two sites that lead to one form count once. The methods share their sites, so they can agree on a difference that is only the sites' scatter. At 30 sites of ten such defects in three compositions, r²SCAN's search was repeated with up to twice the starts and other random shakes. Of their 55 forms, 51 kept their energy within 0.05 eV. The other four differed by 0.3 to 0.5 eV (20 to 35% of r²SCAN's mean gap), two each way, so a search can miss a lower form. In cells four times as large, relaxed again in r²SCAN at the lower cutoff and with no new search, 55 formation energies moved by 0.13 eV, and 39 levels by 0.12 (root mean squares; both about 9% of that gap). Those of charged added O, of two holes and of two trapped electrons moved by up to 0.5. One lone hole spread further there. At the same structures, 16 r²SCAN levels differed in VASP by 0.04 eV, and 47 formation energies by 0.08 (root mean squares; 3 and 6% of that gap). From each method's conduction edge, 27 two-electron levels of added O, and of N, F or Cl in an O's place, lay on average 0.60 eV higher in r²SCAN than in the RPA with G₀W₀'s edge, and 0.42 higher in HSE06 (20 and 14% of G₀W₀'s gap). DD-PBE0's and HISS's differed from the RPA's by 2 and 4% of it (root mean squares). No energy or level of this defect in an amorphous film was compared with a measurement, so those and their trends with composition are unchecked. We found no sound measured energy of a peroxide of In, Ga or Zn. In crystals, the enthalpies of making Li₂O₂, SrO₂ and BaO₂ from their metals' oxides and O₂ were compared with measured ones, at 298 K and with r²SCAN's harmonic modes. HSE06's were too high by 0.29 eV for each added O (a root mean square; 49% of their size), which misses our bar of 0.2 eV, DD-PBE0's by 49%, HISS's by 41% and r²SCAN's by 27%. HSE06's changes between metals were off by 17% of the measured changes, within our bar of 50%. In crystalline β-Ga₂O₃ a spin resonance is put down to a hole that traps itself on one O, though that is disputed. r²SCAN's search found none there, which is a miss. HSE06's direct relaxation was added after that, and so doesn't count, but traps one, with its level 0.14 eV (3% of the gap) over the valence edge. HSE06's gap of amorphous InGaZnO₄ is 21% under measured ones, and DD-PBE0's and HISS's are 8 to 9% over."], "members": [{"member": "In:Ga:Zn = 2:0:1, cooled at 30 K/ps", "note": "Over 8 of 8 sites, with a standard error of about 0.07.", "HSE06, relaxed": 1.61}, {"member": "In:Ga:Zn = 5:1:3, cooled at 10 K/ps", "note": "Over 6 of 6 sites, with a standard error of about 0.11.", "HSE06, relaxed": 1.55}, {"member": "In:Ga:Zn = 3:1:2, cooled at 10 K/ps", "note": "Over 7 of 7 sites, with a standard error of about 0.09.", "HSE06, relaxed": 1.61}, {"member": "In:Ga:Zn = 4:2:3, cooled at 10 K/ps", "note": "Over 5 of 6 sites, with a standard error of about 0.05.", "HSE06, relaxed": 1.64}, {"member": "In:Ga:Zn = 1:1:1, cooled at 10 K/ps", "note": "Over 8 of 8 sites, with a standard error of about 0.07.", "HSE06, relaxed": 2.02}, {"member": "In:Ga:Zn = 1:3:2, cooled at 10 K/ps", "note": "Over 8 of 8 sites, with a standard error of about 0.08.", "HSE06, relaxed": 2.36}, {"member": "In:Ga:Zn = 0:2:1, cooled at 10 K/ps", "note": "Over 8 of 8 sites, with a standard error of about 0.07.", "HSE06, relaxed": 2.71}]}]}